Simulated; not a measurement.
{"material": "R-3 Mo₃Te₄(10-11) on P-3m1 TiSe₂(0001)", "family": "joints between two conductors", "design": {"substrate": "TiSe2", "film": "Mo3Te4", "fit": 1}, "method": "One abrupt interface between two stoichiometric slabs in vacuum, at 0 K, with the film strained to the substrate. Indices are on the axes of each space group's standard setting. Each crystal was relaxed beforehand in r²SCAN+rVV10 in VASP. The learned potential PET-MAD ranked its faces and endings, and with D3 chose the arrangement, and but for magnetic metals and some other magnets set the film's thinning and inner displacements and each slab's far face, which DFT holds as they are. r²SCAN+rVV10 in our DFT code (PAW, 480 eV, dipole correction) relaxed up to 6 Å on each side of the interface, and the same atoms of each slab alone, for up to three pairs of endings. The values are those of the pair with the highest work of separation less the cost of its two cuts, which is the potential's less what the bare slabs gain in DFT.", "check_against_measurements": {"summary": "The works were compared with published values for 30 pairs. The 6 pairs of solid elements, whose values rest on estimated surface energies, were 0.27 J/m² off (root mean square), but the 24 of a metal on a carbide, nitride or boride, mostly measured as liquid drops and then raised by 28% (the median by which the solid metals' calculated surface energies exceed their liquids' measured surface tensions), were 1.3 J/m² too high on average, and their differences hardly beat predicting none (1.15 against 1.26 J/m²). The work functions of 41 faces, nearly all of elements, were 0.31 eV off, and 0.11 eV too low on average. Works between other compounds, and the distance, are unchecked. About a fifth of the library was added after this comparison: most of its magnets, ordered alloys and semimetals, every crystal of over 24 atoms, and those with Pr, Nd or a noble gas.", "properties": {"work of separation": {"bar": "missed, with an error in a change of 1.18 J/m², against a bar of 0.45 and 1.44 for predicting no change", "least_change_taken_as_resolved": "1.45 J/m²"}, "contact potential": {"bar": "missed, with an error in a change of 0.41 eV, against a bar of 0.30 and 0.82 for predicting no change", "least_change_taken_as_resolved": "0.45 eV"}}}, "warnings": ["Nothing tests how far the two crystals would react in time, or whether this interface could be grown. Other faces, endings or oxygen contents can give very different values."], "caution": "Some of these results are doubtful; see the notes after them.", "substrate": {"formula": "TiSe2", "space_group": "P-3m1", "lattice_lengths_A": [3.546, 3.546, 6.074], "face": "(0001)", "cells_in_the_ending": 1, "outer_planes_before_relaxing": "Se, Ti at 1.5 Å", "on_the_relaxed_bare_face": "each element's outermost atom lies at a depth of 0.0 Å for Se and 1.5 Å for Ti", "bare_work_function_eV": 5.51}, "film": {"formula": "Mo3Te4", "space_group": "R-3", "lattice_lengths_A": [10.278, 10.278, 11.773], "face": "(10-11)", "cells_in_the_ending": 1, "outer_planes_before_relaxing": "Te, MoTe at 0.8 Å, Te at 1.0 Å, MoTe at 2.0 Å", "on_the_relaxed_bare_face": "each element's outermost atom lies at a depth of 0.0 Å for Te and 1.0 Å for Mo", "note": "The lattice lengths are the unstrained crystal's, and the bare levels the strained film's.", "bare_work_function_eV": 5.07}, "fit": "3 cells of Mo₃Te₄(10-11) on 14 of TiSe₂(0001), with [01-1-1] along [11-20], in 152.5 Å² and 168 atoms; the film is strained by +2.3% and −1.8% in the plane and +0.1% along its normal", "values": {"work_of_separation_J_per_m2": 0.3, "shortest_distance_across_A": 3.3, "contact_potential_eV": -0.44}, "standard_errors": {}, "definitions": {"work_of_separation_J_per_m2": "The energy to part the interface into two relaxed slabs, with the film still strained.", "shortest_distance_across_A": "The shortest distance between an atom of the substrate and one of the film.", "contact_potential_eV": "The film's work function less the substrate's, on the bare faces that join."}, "search": ["the learned potential PET-MAD, with D3's dispersion, relaxed 32 placings, and has a work of separation of 0.33 J/m² for this one", "TiSe₂ ends, before relaxing and in one cell of its face, in Se, Ti at 1.5 Å", "Mo₃Te₄ ends, before relaxing and in one cell of its face, in Te, MoTe at 0.8 Å, Te at 1.0 Å, MoTe at 2.0 Å"], "other_endings": [], "bonding": "shortest distance across 3.30 Å (Te–Se, the film's atom first); contacts within 1.17 times their covalent radii and 0.7 Å of both atoms' shortest: none", "structure": {"cell_A": [[-7.092, 0.0, 0.0], [1.773, -21.497, 0.0], [0.0, 0.0, 38.4]], "symbols": "Se Ti Se Se Ti Se Se Ti Se Se Ti Se Se Ti Se Se Ti Se Se Ti Se Se Ti Se Se Ti Se Se Ti Se Se Ti Se Se Ti Se Se Ti Se Se Ti Se Se Ti Se Se Ti Se Se Ti Se Se Ti Se Se Ti Se Se Ti Se Se Ti Se Se Ti Se Se Ti Se Se Ti Se Se Ti Se Se Ti Se Se Ti Se Se Ti Se Te Te Mo Te Te Mo Mo Mo Mo Te Te Mo Te Te Te Te Mo Te Te Mo Mo Mo Mo Te Te Mo Te Te Te Te Mo Te Te Mo Mo Mo Mo Te Te Mo Te Te Te Te Mo Te Te Mo Mo Mo Mo Te Te Mo Te Te Te Te Mo Te Te Mo Mo Mo Mo Te Te Mo Te Te Te Te Mo Te Te Mo Mo Mo Mo Te Te Mo Te Te", "substrate_atoms": 84, "positions_from_the_learned_potential_A": [[-1.78, -17.4, 7.11], [-3.55, -18.44, 8.63], [-3.55, -16.38, 10.15], [-1.77, -17.4, 13.1], [-3.56, -18.42, 14.64], [-3.5, -16.35, 16.17], [-3.55, -14.33, 7.11], [-5.33, -15.37, 8.63], [-5.32, -13.31, 10.15], [-3.52, -14.33, 13.08], [-5.27, -15.34, 14.61], [-5.29, -13.28, 16.12], [-5.32, -17.4, 7.11], [-0.01, -18.44, 8.63], [-0.0, -16.38, 10.15], [-5.3, -17.4, 13.1], [0.0, -18.42, 14.6], [0.03, -16.35, 16.1], [-0.0, -14.33, 7.11], [-1.78, -15.37, 8.63], [-1.78, -13.31, 10.15], [0.03, -14.33, 13.08], [-1.74, -15.35, 14.59], [-1.74, -13.29, 16.12], [-1.78, -11.26, 7.11], [-3.55, -12.3, 8.63], [-3.55, -10.23, 10.15], [-1.75, -11.26, 13.06], [-3.5, -12.27, 14.59], [-3.53, -10.22, 16.09], [-3.55, -8.19, 7.11], [-5.33, -9.22, 8.63], [-5.32, -7.16, 10.15], [-3.53, -8.17, 13.04], [-5.29, -9.2, 14.53], [-5.32, -7.18, 16.12], [-5.32, -11.26, 7.11], [-0.01, -12.3, 8.63], [-0.0, -10.23, 10.15], [-5.29, -11.26, 13.06], [0.04, -12.29, 14.58], [0.04, -10.21, 16.05], [-0.0, -8.19, 7.11], [-1.78, -9.22, 8.63], [-1.78, -7.16, 10.15], [0.01, -8.17, 13.06], [-1.76, -9.22, 14.56], [-1.8, -7.19, 16.13], [-1.78, -5.12, 7.11], [-3.55, -6.15, 8.63], [-3.55, -4.09, 10.15], [-1.77, -5.12, 13.09], [-3.57, -6.14, 14.59], [-3.58, -4.1, 16.1], [-3.55, -2.05, 7.11], [-5.33, -3.08, 8.63], [-5.32, -1.02, 10.15], [-3.56, -2.04, 13.08], [-5.34, -3.06, 14.58], [-5.33, -1.03, 16.17], [-5.32, -5.12, 7.11], [-0.01, -6.15, 8.63], [-0.0, -4.09, 10.15], [-5.34, -5.12, 13.08], [-0.01, -6.16, 14.63], [0.0, -4.1, 16.1], [-0.0, -2.05, 7.11], [-1.78, -3.08, 8.63], [-1.78, -1.02, 10.15], [-0.02, -2.02, 13.1], [-1.79, -3.09, 14.59], [-1.83, -1.05, 16.17], [-0.0, -20.47, 7.11], [-3.55, -0.01, 8.63], [-1.78, -19.45, 10.15], [-0.0, -20.48, 13.12], [-3.57, -0.01, 14.6], [-1.79, -19.46, 16.12], [-3.55, -20.47, 7.11], [-0.01, -0.01, 8.63], [-5.32, -19.45, 10.15], [-3.58, -20.47, 13.13], [-0.02, -0.01, 14.68], [-5.34, -19.43, 16.17], [-1.39, -21.26, 31.29], [-4.24, -3.49, 30.61], [-1.98, -2.0, 30.28], [-6.76, -0.49, 30.3], [-0.48, -4.14, 29.45], [-4.18, -1.14, 29.13], [-0.17, -21.15, 28.84], [-2.9, -3.3, 28.21], [-0.6, -1.79, 27.97], [-2.56, -20.32, 27.67], [-5.14, -2.44, 26.83], [-2.83, -0.97, 26.72], [1.23, -20.96, 26.52], [-1.55, -3.31, 25.83], [-1.75, -21.47, 24.16], [-4.53, -3.82, 23.56], [-2.24, -2.33, 23.29], [-7.0, -0.86, 23.2], [-0.73, -4.5, 22.38], [-4.45, -1.53, 22.01], [-2.15, -0.03, 21.8], [-3.14, -3.67, 21.22], [-0.82, -2.18, 20.92], [-2.75, -20.68, 20.51], [-5.37, -2.84, 19.7], [-3.02, -1.36, 19.7], [1.02, -21.33, 19.47], [-1.83, -3.69, 18.88], [-2.57, -6.93, 31.29], [-3.64, -10.65, 30.61], [-1.39, -9.17, 30.28], [-6.17, -7.65, 30.3], [0.11, -11.31, 29.45], [-3.59, -8.31, 29.13], [-1.35, -6.82, 28.84], [-2.31, -10.47, 28.21], [-0.01, -8.95, 27.97], [-3.74, -5.98, 27.67], [-4.55, -9.6, 26.83], [-2.24, -8.14, 26.72], [0.05, -6.63, 26.52], [-0.96, -10.48, 25.83], [-2.94, -7.14, 24.16], [-3.99, -10.99, 23.57], [-1.69, -9.5, 23.29], [0.64, -8.05, 23.18], [-0.2, -11.68, 22.35], [-3.9, -8.68, 22.03], [-1.59, -7.19, 21.79], [-2.62, -10.83, 21.22], [-0.32, -9.37, 20.89], [-3.99, -6.33, 20.54], [-4.86, -10.0, 19.71], [-2.51, -8.51, 19.72], [-0.21, -7.03, 19.43], [-1.36, -10.85, 18.85], [-1.98, -14.09, 31.29], [-3.05, -17.82, 30.61], [-0.8, -16.33, 30.28], [-5.57, -14.82, 30.3], [0.7, -18.47, 29.45], [-3.0, -15.47, 29.13], [-0.76, -13.98, 28.84], [-1.72, -17.63, 28.21], [0.58, -16.12, 27.97], [-3.15, -13.15, 27.67], [-3.96, -16.77, 26.83], [-1.64, -15.3, 26.72], [0.64, -13.79, 26.52], [-0.37, -17.64, 25.83], [-2.34, -14.3, 24.16], [-3.4, -18.16, 23.58], [-1.11, -16.66, 23.31], [1.21, -15.18, 23.19], [0.4, -18.83, 22.39], [-3.34, -15.86, 22.06], [-1.04, -14.36, 21.77], [-2.02, -18.01, 21.24], [0.25, -16.52, 20.93], [-3.46, -13.51, 20.54], [-4.31, -17.23, 19.79], [-2.0, -15.72, 19.74], [0.28, -14.24, 19.38], [-0.73, -18.0, 18.88]], "relaxed_positions_A": [[-1.78, -17.4, 7.11], [-3.55, -18.44, 8.63], [-3.55, -16.38, 10.15], [-1.73, -17.38, 13.22], [-3.51, -18.39, 14.75], [-3.47, -16.33, 16.28], [-3.55, -14.33, 7.11], [-5.33, -15.37, 8.63], [-5.32, -13.31, 10.15], [-3.49, -14.31, 13.21], [-5.25, -15.31, 14.74], [-5.25, -13.25, 16.26], [-5.32, -17.4, 7.11], [-0.01, -18.44, 8.63], [-0.0, -16.38, 10.15], [-5.26, -17.37, 13.22], [0.05, -18.4, 14.71], [0.06, -16.33, 16.23], [-0.0, -14.33, 7.11], [-1.78, -15.37, 8.63], [-1.78, -13.31, 10.15], [0.07, -14.31, 13.2], [-1.71, -15.32, 14.71], [-1.71, -13.26, 16.24], [-1.78, -11.26, 7.11], [-3.55, -12.3, 8.63], [-3.55, -10.23, 10.15], [-1.71, -11.25, 13.18], [-3.48, -12.25, 14.71], [-3.49, -10.18, 16.2], [-3.55, -8.19, 7.11], [-5.33, -9.22, 8.63], [-5.32, -7.16, 10.15], [-3.49, -8.16, 13.14], [-5.25, -9.18, 14.65], [-5.27, -7.14, 16.22], [-5.32, -11.26, 7.11], [-0.01, -12.3, 8.63], [-0.0, -10.23, 10.15], [-5.25, -11.25, 13.17], [0.07, -12.25, 14.71], [0.08, -10.17, 16.17], [-0.0, -8.19, 7.11], [-1.78, -9.22, 8.63], [-1.78, -7.16, 10.15], [0.05, -8.15, 13.15], [-1.71, -9.19, 14.66], [-1.74, -7.15, 16.21], [-1.78, -5.12, 7.11], [-3.55, -6.15, 8.63], [-3.55, -4.09, 10.15], [-1.74, -5.1, 13.17], [-3.52, -6.12, 14.67], [-3.53, -4.07, 16.18], [-3.55, -2.05, 7.11], [-5.33, -3.08, 8.63], [-5.32, -1.02, 10.15], [-3.52, -2.01, 13.17], [-5.3, -3.04, 14.68], [-5.28, -1.01, 16.26], [-5.32, -5.12, 7.11], [-0.01, -6.15, 8.63], [-0.0, -4.09, 10.15], [-5.29, -5.1, 13.16], [0.04, -6.12, 14.69], [0.05, -4.07, 16.19], [-0.0, -2.05, 7.11], [-1.78, -3.08, 8.63], [-1.78, -1.02, 10.15], [0.03, -2.0, 13.19], [-1.75, -3.06, 14.67], [-1.76, -1.03, 16.24], [-0.0, -20.47, 7.11], [-3.55, -0.01, 8.63], [-1.78, -19.45, 10.15], [0.04, -20.45, 13.22], [-3.53, 0.02, 14.7], [-1.74, -19.44, 16.23], [-3.55, -20.47, 7.11], [-0.01, -0.01, 8.63], [-5.32, -19.45, 10.15], [-3.53, -20.44, 13.22], [0.03, 0.03, 14.75], [-5.29, -19.41, 16.28], [-1.54, -21.35, 31.52], [-4.38, -3.57, 30.84], [-2.13, -2.09, 30.51], [-6.9, -0.57, 30.53], [-0.63, -4.23, 29.68], [-4.33, -1.23, 29.36], [-0.32, -21.23, 29.07], [-3.05, -3.39, 28.44], [-0.75, -1.87, 28.2], [-2.71, -20.4, 27.9], [-5.29, -2.52, 27.06], [-2.97, -1.06, 26.95], [1.08, -21.05, 26.74], [-1.7, -3.4, 26.06], [-1.9, -21.55, 24.39], [-4.65, -3.88, 23.7], [-2.38, -2.35, 23.52], [-7.12, -0.89, 23.41], [-0.88, -4.53, 22.62], [-4.58, -1.54, 22.21], [-2.32, -0.05, 22.01], [-3.24, -3.72, 21.38], [-0.93, -2.2, 21.15], [-2.87, -20.76, 20.62], [-5.49, -2.91, 19.93], [-3.16, -1.44, 19.92], [0.87, -21.37, 19.7], [-1.86, -3.71, 19.07], [-2.72, -7.01, 31.52], [-3.79, -10.74, 30.84], [-1.54, -9.25, 30.51], [-6.31, -7.74, 30.53], [-0.04, -11.39, 29.68], [-3.74, -8.39, 29.36], [-1.5, -6.9, 29.07], [-2.46, -10.55, 28.44], [-0.16, -9.04, 28.2], [-3.89, -6.07, 27.9], [-4.7, -9.69, 27.06], [-2.38, -8.22, 26.95], [-0.1, -6.71, 26.74], [-1.11, -10.56, 26.06], [-3.08, -7.22, 24.39], [-4.09, -11.05, 23.7], [-1.81, -9.53, 23.51], [0.54, -8.07, 23.4], [-0.32, -11.71, 22.61], [-4.01, -8.71, 22.22], [-1.75, -7.23, 22.01], [-2.7, -10.89, 21.39], [-0.39, -9.39, 21.14], [-4.08, -6.42, 20.64], [-4.94, -10.08, 19.94], [-2.61, -8.61, 19.92], [-0.35, -7.07, 19.68], [-1.34, -10.89, 19.06], [-2.13, -14.18, 31.52], [-3.2, -17.91, 30.84], [-0.95, -16.42, 30.51], [-5.72, -14.9, 30.53], [0.55, -18.56, 29.68], [-3.15, -15.56, 29.36], [-0.91, -14.07, 29.07], [-1.87, -17.72, 28.44], [0.43, -16.21, 28.2], [-3.3, -13.24, 27.9], [-4.11, -16.85, 27.06], [-1.79, -15.39, 26.95], [0.49, -13.88, 26.74], [-0.52, -17.73, 26.06], [-2.49, -14.39, 24.39], [-3.49, -18.23, 23.71], [-1.22, -16.68, 23.53], [1.13, -15.21, 23.4], [0.29, -18.86, 22.64], [-3.42, -15.88, 22.23], [-1.17, -14.39, 22.0], [-2.09, -18.06, 21.4], [0.21, -16.54, 21.17], [-3.5, -13.61, 20.63], [-4.36, -17.29, 19.98], [-2.04, -15.8, 19.93], [0.21, -14.25, 19.65], [-0.69, -18.04, 19.08]], "largest_force_eV_per_A": 0.073}, "notes_on_the_results": {"warnings": ["TiSe₂ has few states at its Fermi level, which its faces, strain or doping can therefore move, and it's calculated without spin–orbit coupling."]}, "run_times": ["structure search with the learned potential PET-MAD and D3 (168 atoms): 136 s on 16 vCPUs (Intel Xeon).", "r²SCAN+rVV10 relaxation of a slab in our DFT code, 3 runs (84 to 168 atoms): 214 to 949 s each on 16 vCPUs (AMD EPYC, Intel Xeon).", "r²SCAN+rVV10 single point of a slab in our DFT code (168 atoms): 236 s on 60 vCPUs (AMD EPYC).", "r²SCAN+rVV10 single point of a slab in our DFT code, 2 runs (84 atoms): 188 to 228 s each on 16 vCPUs (AMD EPYC)."]}